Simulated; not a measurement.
{"fragment": "Cl", "formula": "Cl", "covered_by": "CO*, 6 in the cell, or 6.2 a nm²", "face": "CsCl-type RuSi(110)", "about": "Part of a network of reactions for the thermal atomic layer deposition of RuSi on itself. The slab was cut from the crystal at rev-vdW-DF2's lattice (a = 2.931 Å), and is 6.3 Å thick, with its lowest 50% of atoms held and Ru and Si outermost. In rev-vdW-DF2 it had the lowest surface energy of 8 endings of 5 low-index faces that aren't polar, each in its smallest cell, at chemical potentials midway between those of the film's equilibria with its two neighbouring solids. In rev-vdW-DF2's tests of this slab with Cl, CO and an adatom, a finer k-mesh than the energies' moved an energy of adsorption by up to 0.03 eV (1.5%), a wider cell (where the site was the same) by 0.02 eV (1.1%), and more held layers by 0.04 eV (2.2%), where the percentages are of those energies' mean size. The film is taken to be this form of the crystal, though it may grow in another, or be amorphous.", "method": "Plane-wave PAW DFT in our DFT code. rev-vdW-DF2 made the structures and vibrations, from starts that learned potentials proposed, and r²SCAN+rVV10, optB88-vdW and RPBE are single points on those structures. optB88-vdW is close kin to rev-vdW-DF2, so their agreement shows little. RPBE has no dispersion, so it binds large fragments too weakly, to the slab and to each other. A star marks what is adsorbed. Energies are electronic, with no zero-point energy unless they say so. PET-MAD ran with D3 dispersion. The slab is Ru32Si32, with its lowest 32 atoms held, in a cell of 0.97 nm² by 22.5 Å, with a dipole correction. Its k-mesh is 2×2 shifted for structures and 3×3 for energies, which are extrapolated from a Gaussian smearing of 0.2 eV. Each energy had a search for lower electronic states. rev-vdW-DF2's also tested for a magnet, and the other methods have spin only where it found one. In a bond or a structure the slab's atoms are marked (s) and the layer's (l), and z is from the slab's highest atom under the layer alone. Atoms count as bonded within 1.22 times the sum of their covalent radii plus 0.1 Å, and hollows of different stacking aren't told apart. Wavenumbers are with the slab held still, so by the reduced mass the stretch of a bond to one of its atoms is too low, by up to about half where that atom is much the lighter. The layer is held still too, so the stretch of a heavy atom's bond to one of its light atoms can be several times too low. The layer's copies are spectators, and whatever the equation names is added to them. Every structure has that same count, which stay whole on the slab but are arranged anew, and its energy is taken against the layer alone, as its own search arranged it, which needn't be the lowest way. What is added can squeeze the spectators into the rest of a small cell, which can cost more than on a wide face at this coverage. Only a metal atom that is added, bare or in a complex, may bond to spectators, and not if one of its ligands is their like. Any other bond to one counts as another species, and so as another step. Whether such a layer would form, or last at a process's temperature, isn't tested here.", "the_layer_alone_in_rev-vdW-DF2": {"copies_by_their_bonds": {"C to 1 Ru": 6}}, "known_errors": ["Against 9 binding energies of H, O and small molecules on Ru, Rh and Ir, derived from measurements, the mean absolute error was 0.33 eV (29% of the mean size) in rev-vdW-DF2, 0.49 (43%) in r²SCAN+rVV10, 0.33 (29%) in optB88-vdW and 0.29 (25%) in RPBE. In rev-vdW-DF2, all of them were too strong. RPBE's error is mostly that of NH₃ and two alkanes, which it binds too weakly or not at all. In rev-vdW-DF2, 7 differences between them of over 0.2 eV (0.61 on average) were 25% off, and 100% had the right sign. So rev-vdW-DF2 missed our pass mark (0.2 eV and 25%, with differences under 50% off and 85% right in sign). Trends between faces are barely tested. No measured case had a halogen, a precursor or a large ligand, or was on Mo or a compound.", "That check is of clean faces. Among spectators only two values were checked, water's binding among O on Ru and CO's barrier to burning among O on Rh (with 0.44 of a layer, against the measured 0.5), and the mean absolute error was 0.18 eV (20% of the mean size) in rev-vdW-DF2, 0.33 (37%) in r²SCAN+rVV10, 0.18 (21%) in optB88-vdW and 0.27 (30%) in RPBE. These are too few for a pass.", "A lower arrangement may exist. A fragment that is no step's reactant has seldom had such a start.", "Of 161 random states and tops on covered faces, a search twice as long from another seed found one lower by over 0.1 eV for 29 (18%), by 1.12 eV at most, and only a higher one for 25. It found one for 1 of the 2 that had none.", "In 14 random cases with no spin in the narrower cells, VASP's r²SCAN+rVV10 gave the saddles' heights over their two ends within 0.008 eV of this program's on average (1.0% of their mean size), and 0.04 eV at worst."], "search": "The learned potential PET-MAD relaxed 72 starts, and then 32 changes to the lowest. Another learned potential relaxed the lowest again. DFT relaxed 5 of the proposed structures.", "reaction": "Cl(g) → Cl*", "its_energy_eV": {"covered": {"rev-vdW-DF2": -3.01, "r²SCAN+rVV10": -3.03, "optB88-vdW": -3.11, "RPBE": -2.47, "range": "0.64 eV, 22% of their mean size (0.10 eV without RPBE)", "signs": "agree"}, "clean": {"rev-vdW-DF2": -3.04, "r²SCAN+rVV10": -3.07, "optB88-vdW": -2.99, "RPBE": -2.52}}, "rise_from_the_clean_face_eV": {"rev-vdW-DF2": 0.03, "r²SCAN+rVV10": 0.03, "optB88-vdW": -0.12, "RPBE": 0.05, "range": "0.17 eV, of values near zero (0.15 eV without RPBE)", "signs": "differ, but only by RPBE's"}, "in_rev-vdW-DF2": {"bonded": "Cl to 1 Si", "bonded_on_the_clean_face": "Cl to 2 Ru", "bonds_to_the_slab_Å": {"Cl1–Si(s)": [2.13]}, "bader_charge_e": -0.71, "work_function_eV": {"the_layer_alone": 5.67, "with_it": 5.8}, "to_the_nearest_spectators_Å": ["Cl1–C(l) 3.24", "Cl1–C(l) 3.24", "Cl1–O(l) 3.96"], "structure_Å": "Cl1 0.00 0.00 2.68; Si(s) -0.30 -0.41 0.62; C(l) 0.88 -3.00 1.84; C(l) -3.12 -0.18 1.85; O(l) 0.39 3.93 3.01"}, "notes_on_the_results": {"doubts": ["Cl*, with the layer, moves an atom of the slab by about 0.79 Å, so it doesn't simply lie on the face as that was cut."]}, "run_times": ["a search for a fragment's layers with the learned potential PET-MAD (92 atoms): 1,372 s on 16 vCPUs (AMD EPYC).", "anneals by molecular dynamics, and relaxations with a learned potential, and not DFT (76 atoms): 104 s on one shared H100.", "relaxations with a learned potential, and not DFT, 2 runs (76 to 77 atoms): 1 to 2 s each on one shared H100.", "rev-vdW-DF2 relaxation of a slab in our DFT code, 10 runs (76 to 77 atoms): 70 to 321 s each on 16 vCPUs (AMD EPYC, Intel Xeon).", "rev-vdW-DF2 single point on a slab in our DFT code, with a search for lower electronic states, 4 runs (76 to 77 atoms): 23 to 498 s each on 16 vCPUs (AMD EPYC, Intel Xeon).", "a search for a fragment's poses with the learned potential PET-MAD (65 atoms): 47 s on 16 vCPUs (AMD EPYC).", "a search for a fragment's poses among spectators with the learned potential PET-MAD (77 atoms): 192 s on 16 vCPUs (Intel Xeon).", "r²SCAN+rVV10 single point on a slab in our DFT code, with a search for lower electronic states, 2 runs (76 to 77 atoms): 113 to 190 s each on 16 vCPUs (AMD EPYC, Intel Xeon).", "optB88-vdW single point on a slab in our DFT code, with a search for lower electronic states, 2 runs (76 to 77 atoms): 42 to 53 s each on 16 vCPUs (AMD EPYC, Intel Xeon).", "RPBE single point on a slab in our DFT code, with a search for lower electronic states, 2 runs (76 to 77 atoms): 30 to 52 s each on 16 vCPUs (AMD EPYC, Intel Xeon).", "rev-vdW-DF2 force constants of an adsorbate by finite differences in our DFT code (77 atoms): 71 s on 16 vCPUs (AMD EPYC)."]}